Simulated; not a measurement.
{"formula": "MgZn3S4", "space_group": "Pm", "property": "Pockels effect", "method": {"name": "r²SCAN perturbation theory for χ⁽²⁾, the Raman tensors, the Born charges and the vibrations at Γ, in a clamped cell at 0 K and at low optical frequency", "program": "The DFT code, with our own scripts for combining those by Veithen, Gonze and Ghosez's formula", "known_error": "In our tests on ten bulk crystals with gaps over 1.5 eV in r²SCAN, a main entry was typically 16% from the measured one and 0.6 to 1.3 times it, but three or four times off against films of AlN and GaN, and other entries were rougher."}, "notes": ["r is in Voigt's notation, with x, y and z along a, b and c. Symmetry gives the entries that aren't listed, and all change sign in the inverted crystal.", "Each largest value is over all polarisations of the light and directions of the field. The field's sense, which isn't given, is the one that makes r positive, and its parts' signs follow that.", "A field E changes the refractive index n by −n³rE/2.", "The electrons' and the ions' parts are given for the six largest entries only.", "The remaining notes are on the crystal's structure and ground state.", "The gap in r²SCAN is typically 20 to 30% too narrow, by our tests."], "values": {"largest_r_pm_per_V": 1.23, "largest_n3r_pm_per_V": 13.7, "largest_n3r_over_the_permittivity_along_the_field_pm_per_V": 1.68, "of_the_largest_r": {"light_polarised": "along a", "field": "at θ = 89° from z and φ = 0° from x", "electrons_part_pm_per_V": 1.09, "ions_part_pm_per_V": 0.14, "clamped_permittivity_along_the_field": 8.17, "vibrations_that_give_most": [{"frequency_cm-1": 275, "part_pm_per_V": 0.13, "kinetic_energy": "74% on S and 23% on Zn"}, {"frequency_cm-1": 126, "part_pm_per_V": 0.05, "kinetic_energy": "68% on Zn, 18% on S and 14% on Mg"}, {"frequency_cm-1": 304, "part_pm_per_V": -0.04, "kinetic_energy": "80% on S and 11% on Mg"}]}, "r_pm_per_V": {"r11": 1.23, "r33": -0.83, "r42": 0.76, "r21": -0.72, "r23": 0.68, "r62": -0.66, "r31": -0.64, "r53": -0.59, "r13": 0.03, "r51": 0.01}, "electrons_parts_pm_per_V": {"r11": 1.09, "r33": -0.55, "r42": 0.48, "r21": -0.52, "r23": 0.47, "r62": -0.52}, "ions_parts_pm_per_V": {"r11": 0.14, "r33": -0.28, "r42": 0.29, "r21": -0.2, "r23": 0.2, "r62": -0.14}, "refractive_indices_for_light_polarised": {"at θ = 3° from z and φ = 0° from x": 2.213, "along b": 2.225, "at θ = 87° from z and φ = 180° from x": 2.231}}, "structure": {"cell": {"a": 6.308, "b": 3.856, "c": 6.694, "beta": 90.03}, "sites": [["Mg", "1a", 0, 0, 0], ["Zn", "1a", 0.4992, 0, 0.6632], ["Zn", "1b", 0.4993, 0.5, 0.17], ["Zn", "1b", 1, 0.5, 0.5004], ["S", "1a", 0.1276, 0, 0.6577], ["S", "1a", 0.6125, 0, 0.9988], ["S", "1b", 0.1301, 0.5, 0.1768], ["S", "1b", 0.6271, 0.5, 0.5006]], "relaxed_in": "r²SCAN", "starting_structure": "a calculated one from the Alexandria database"}, "ground_state": {"method": "r²SCAN", "program": "dft", "energy_above_hull_meV_per_atom": 19, "magnetic_order": "none"}, "notes_on_the_results": {"notes": ["The electrons' response keeps r²SCAN's own gap, which is about 2.9 eV on its k-mesh, though a mesh can miss the band edges. The cell is clamped, as above its acoustic resonances, so the part that a piezoelectric strain adds is left out.", "The product n³r is largest for about the same light and field as r.", "The ratio of n³r to the clamped permittivity along the field is largest for about the same light and field as r."]}, "run_times": {"this_property": ["r²SCAN DFPT Raman tensors and χ⁽²⁾ with their ground state (8 atoms, 96 k-points, 270-point k-mesh for the density and further k-points of its own for the field's response): 2.2 min on 16 vCPUs (AMD EPYC).", "r²SCAN DFPT Γ-point phonons, permittivity and Born charges with their ground state (8 atoms, 90 k-points, further k-points of its own for the field's response): 26 s on 16 vCPUs (AMD EPYC).", "Together these used 42 vCPU-minutes."]}}